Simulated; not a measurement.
{"step": "SiH2Cl2* → SiH2Cl* + Cl*", "covered_by": "Si*, 3 in the cell, or 2.6 a nm²", "face": "NiSi(111)", "about": "Part of a network of reactions for the thermal atomic layer deposition of NiSi on itself. The slab was cut from the crystal at rev-vdW-DF2's lattice (a = 5.156, b = 3.364, c = 5.600 Å), and is 8.2 Å thick, with its lowest 57% of atoms held and Ni and Si outermost. In rev-vdW-DF2 it had the lowest surface energy, by only 1 to 3%, of 39 endings of 9 low-index faces that aren't polar, each in its smallest cell, at chemical potentials midway between those of the film's equilibria with its two neighbouring solids. In rev-vdW-DF2's tests of this slab with Cl, CO and an adatom, a finer k-mesh than the energies' moved an energy of adsorption by up to 0.01 eV (0.8%), a wider cell (where the site was the same) by 0.009 eV (0.7%), and more held layers by 0.03 eV (2.3%), where the percentages are of those energies' mean size.", "method": "Plane-wave PAW DFT in our DFT code. rev-vdW-DF2 made the structures and vibrations, from starts that learned potentials proposed, and r²SCAN+rVV10, optB88-vdW and RPBE are single points on those structures. optB88-vdW is close kin to rev-vdW-DF2, so their agreement shows little. RPBE has no dispersion, so it binds large fragments too weakly, to the slab and to each other. A star marks what is adsorbed. Energies are electronic, with no zero-point energy unless they say so. PET-MAD ran with D3 dispersion. The slab is Ni42Si48, with its lowest 51 atoms held, in a cell of 1.16 nm² by 27.5 Å, with a dipole correction. Its k-mesh is 2×2 shifted for structures and 3×3 shifted for energies, which are extrapolated from a Gaussian smearing of 0.2 eV. Each energy had a search for lower electronic states. rev-vdW-DF2's also tested for a magnet, and the other methods have spin only where it found one. In a bond or a structure the slab's atoms are marked (s) and the layer's (l), and z is from the slab's highest atom under the layer alone. Atoms count as bonded within 1.22 times the sum of their covalent radii plus 0.1 Å, and hollows of different stacking aren't told apart. Wavenumbers are with the slab held still, so by the reduced mass the stretch of a bond to one of its atoms is too low, by up to about half where that atom is much the lighter. The layer is held still too, so the stretch of a heavy atom's bond to one of its light atoms can be several times too low. The layer serves as the surface. Its atoms stay near their places in the lowest arrangement found in which all touch the slab, and none of the slab's moves by over about 1.8 Å. Each energy is taken against that layer alone. Whatever the equation names is added to the whole layer. Whether such a layer would form, or last at a process's temperature, isn't tested here. Each reactant and product is at its lowest found, in a cell of its own with the whole layer. But SiH2Cl2* was sought by landing the free molecule, so a lower form may lie behind a barrier. A path may pass through such a form, and the values still count from the given one.", "the_layer_alone_in_rev-vdW-DF2": {"copies_by_their_bonds": {"Si to 2 Ni and 3 Si": 3}}, "search": "The learned potential PET-MAD began 36 scans and 80 guesses with the bonds half made, and refined the lowest. DFT tried 3 of its lowest paths, and a lower one may exist. Moves between sites are taken to be faster than the step.", "known_errors": ["Against 15 barriers of small molecules on Ru, Rh, Ir and NiAl, derived from measurements (three are those of functionals that match molecular beams, one of them RPBE), the mean absolute error was 0.41 eV (46% of the mean size) in rev-vdW-DF2, 0.50 (55%) in r²SCAN+rVV10, 0.35 (39%) in optB88-vdW and 0.16 (18%) in RPBE. On average rev-vdW-DF2 put the 7 from the gas 0.56 eV (77%) too low, the 5 splittings on the surface 0.29 eV (31%) too low and the 3 recombinations 0.28 eV (22%) too high. In rev-vdW-DF2, 29 differences between them of over 0.2 eV (0.87 on average) were 58% off, and 86% had the right sign. So rev-vdW-DF2 missed our pass mark (0.2 eV and 25%, with differences under 50% off and 85% right in sign). RPBE met it. Trends between faces are barely tested. No measured case had a halogen, a precursor or a large ligand, or was on Mo or a silicide.", "That check is of clean faces. Among spectators only two values were checked, water's binding among O on Ru and CO's barrier to burning among O on Rh (with 0.44 of a layer, against the measured 0.5), and the mean absolute error was 0.18 eV (20% of the mean size) in rev-vdW-DF2, 0.33 (37%) in r²SCAN+rVV10, 0.18 (21%) in optB88-vdW and 0.27 (30%) in RPBE. These are too few for a pass.", "A lower arrangement may exist. A fragment that is no step's reactant has seldom had such a start.", "Of 161 random states and tops on covered faces, a search twice as long from another seed found one lower by over 0.1 eV for 29 (18%), by 1.12 eV at most, and only a higher one for 25. It found one for 1 of the 2 that had none.", "In 14 random cases with no spin in the narrower cells, VASP's r²SCAN+rVV10 gave the saddles' heights over their two ends within 0.008 eV of this program's on average (1.0% of their mean size), and 0.04 eV at worst."], "outcome": "The top is a saddle that was converged on DFT's forces, with a negative curvature along its mode. DFT relaxations from its two sides gave the structures before and after it. Those could stop at 0.05 eV/Å, so either may be a shelf and no true minimum.", "top_above_the_reactants_eV": {"covered": {"rev-vdW-DF2": 0.92, "r²SCAN+rVV10": 0.96, "optB88-vdW": 1.01, "RPBE": 0.98, "range": "0.09 eV, 9% of their mean size (0.09 eV without RPBE)"}, "clean": {"rev-vdW-DF2": 0.32, "r²SCAN+rVV10": 0.27, "optB88-vdW": 0.41, "RPBE": 0.51}}, "top_above_the_free_molecule_eV": {"covered": {"rev-vdW-DF2": 0.53, "r²SCAN+rVV10": 0.56, "optB88-vdW": 0.52, "RPBE": 1.19, "range": "0.67 eV, 96% of their mean size (0.04 eV without RPBE)", "signs": "agree"}, "clean": {"rev-vdW-DF2": -0.08, "r²SCAN+rVV10": -0.15, "optB88-vdW": -0.08, "RPBE": 0.72}}, "top_above_the_products_eV": {"covered": {"rev-vdW-DF2": 1.63, "r²SCAN+rVV10": 1.79, "optB88-vdW": 1.69, "RPBE": 1.67, "range": "0.16 eV, 9% of their mean size (0.16 eV without RPBE)"}, "clean": {"rev-vdW-DF2": 1.65, "r²SCAN+rVV10": 1.78, "optB88-vdW": 1.71, "RPBE": 1.72}}, "reaction_energy_eV": {"covered": {"rev-vdW-DF2": -0.71, "r²SCAN+rVV10": -0.83, "optB88-vdW": -0.68, "RPBE": -0.7, "range": "0.15 eV, 21% of their mean size (0.15 eV without RPBE)", "signs": "agree"}, "clean": {"rev-vdW-DF2": -1.33, "r²SCAN+rVV10": -1.51, "optB88-vdW": -1.31, "RPBE": -1.21}}, "rise_of_the_top_from_the_clean_face_eV": {"rev-vdW-DF2": 0.61, "r²SCAN+rVV10": 0.71, "optB88-vdW": 0.6, "RPBE": 0.47, "range": "0.24 eV, 40% of their mean size (0.11 eV without RPBE)", "signs": "agree"}, "rates": {"about": "By transition-state theory, at kT/h over the highest in free energy of the top and the two sides, with no tunnelling, diffusion or count of equivalent paths. Where two fragments meet, a constant is per site, and is to be multiplied by both coverages. The adsorbate's atoms vibrate harmonically on a rigid slab, with imaginary modes and those under 50 cm⁻¹ raised to that, which understates the entropy of what is loosely bound. They leave out the layer's own vibrations and the entropy of its arrangements.", "°C": [200, 300, 400], "forward": {"rev-vdW-DF2_zero_point_change_to_the_top_eV": -0.05, "rev-vdW-DF2_prefactor_over_the_top_at_300_°C_per_s": "7.9e+11", "log10_rate_constant_per_s": {"rev-vdW-DF2": [2.5, 4.2, 5.4], "r²SCAN+rVV10": [2.2, 3.9, 5.1], "optB88-vdW": [1.6, 3.4, 4.7], "RPBE": [2.0, 3.8, 5.0], "range": [0.9, 0.8, 0.7], "range_without_RPBE": [0.9, 0.8, 0.7]}}, "backward": {"rev-vdW-DF2_zero_point_change_to_the_top_eV": -0.03, "rev-vdW-DF2_prefactor_over_the_top_at_300_°C_per_s": "2.6e+12", "log10_rate_constant_per_s": {"rev-vdW-DF2": [-4.7, -1.7, 0.4], "r²SCAN+rVV10": [-6.4, -3.1, -0.8], "optB88-vdW": [-5.3, -2.2, 0.0], "RPBE": [-5.1, -2.0, 0.1], "range": [1.7, 1.4, 1.2], "range_without_RPBE": [1.7, 1.4, 1.2]}}, "from_the_gas": {"about": "Of an ideal gas that is trapped at every collision, and then either leaves or takes this step, on 15 sites a nm².", "collisions_per_site_and_s_at_10_Pa": [8000.0, 7300.0, 6700.0], "log10_chance_per_collision": {"rev-vdW-DF2": [-9.4, -8.3, -7.5], "r²SCAN+rVV10": [-9.8, -8.6, -7.7], "optB88-vdW": [-9.4, -8.2, -7.4], "RPBE": [-16.5, -14.1, -12.4], "range": [7.1, 5.9, 5.0], "range_without_RPBE": [0.4, 0.4, 0.3]}}}, "in_rev-vdW-DF2": {"apart": {"SiH2Cl2*": "no bond to the slab", "Cl*": "Cl to 1 Si", "SiH2Cl*": "Si to 1 Si"}, "along_the_path": {"before": {"eV_against_the_top_on_the_structures_mesh": -0.87, "parting_Cl1–Si2_Å": 2.07, "bonded": "no bond to the slab"}, "top": {"eV_against_the_top_on_the_structures_mesh": 0.0, "parting_Cl1–Si2_Å": 2.43, "bonded": "Cl to 1 Si; Si to 1 Si"}, "after": {"eV_against_the_top_on_the_structures_mesh": -1.15, "parting_Cl1–Si2_Å": 3.84, "bonded": "Cl to 1 Si; Si to 1 Si"}}, "at_the_top": {"bonds_to_the_slab_Å": {"Cl1–Si(l)": [2.33], "Si2–Si(s)": [2.71]}, "own_bonds_Å": {"Cl1–Si2": 2.43, "Si2–H3": 1.49, "Si2–H4": 1.49, "Si2–Cl5": 2.11}, "bader_charge_e": -0.3, "bader_charges_e": {"Cl1": -0.66, "Si2": 2.31, "H3": -0.61, "H4": -0.62, "Cl5": -0.72}, "work_function_eV": {"the_layer_alone": 4.85, "with_it": 5.28}, "wavenumbers_cm-1": "203i 13 51 70 130 135 144 234 327 437 651 786 809 2098 2170", "structure_Å": "Cl1 0.00 0.00 2.43; Si2 -2.19 0.99 2.79; H3 -2.34 2.47 2.63; H4 -3.33 0.05 2.78; Cl5 -1.67 0.95 4.84; Si(l) 0.48 -1.15 0.45; Si(s) -2.51 1.13 0.11"}}, "notes": ["SiH2Cl2* is taken as it lands from the gas, with no full bond from its Si to the slab. A form with one may be much lower, and may be the one in which it lands on another face.", "On the clean face, the saddle's mode hardly changes the reacting Si–Cl distance, so it's mainly another motion, such as a turn, a slide or an approach to the slab.", "In RPBE the reactant lies above the free molecule at this structure, so barriers and rates from that state mean little there."], "run_times": ["a search for a fragment's layers with the learned potential PET-MAD (111 atoms): 1,681 s on 16 vCPUs (AMD EPYC).", "anneals by molecular dynamics, and relaxations with a learned potential, and not DFT (93 atoms): 109 s on one shared H100.", "relaxations with a learned potential, and not DFT (93 atoms): 1 s on one shared H100.", "rev-vdW-DF2 relaxation of a slab in our DFT code, 2 runs (93 atoms): 56 to 58 s each on 16 vCPUs (AMD EPYC).", "rev-vdW-DF2 single point on a slab in our DFT code, with a search for lower electronic states, 4 runs (93 to 98 atoms): 30 to 1,186 s each on 16 vCPUs (AMD EPYC, Intel Xeon).", "a search for a fragment's poses with the learned potential PET-MAD (98 atoms): 614 s on 16 vCPUs (AMD EPYC).", "a search for a step's saddles with the learned potential PET-MAD (98 atoms): 3,193 s on 16 vCPUs (Intel Xeon).", "rev-vdW-DF2 search for a saddle and its ends in our DFT code, with the learned potential PET-MAD choosing the steps (98 atoms): 1,639 s on 16 vCPUs (Intel Xeon).", "r²SCAN+rVV10 single point on a slab in our DFT code, with a search for lower electronic states, 2 runs (93 to 98 atoms): 302 to 434 s each on 16 vCPUs (Intel Xeon).", "optB88-vdW single point on a slab in our DFT code, with a search for lower electronic states, 2 runs (93 to 98 atoms): 59 to 61 s each on 16 vCPUs (AMD EPYC).", "RPBE single point on a slab in our DFT code, with a search for lower electronic states, 2 runs (93 to 98 atoms): 44 to 89 s each on 16 vCPUs (AMD EPYC, Intel Xeon).", "rev-vdW-DF2 force constants of an adsorbate by finite differences in our DFT code (98 atoms): 840 s on 16 vCPUs (Intel Xeon)."]}